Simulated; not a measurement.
{"formula": "Li3CeU2Se6", "space_group": "C2/m", "property": "magnetic ground state among collinear orders", "method": {"name": "r²SCAN", "program": "dft", "known_error": "On compounds of Ce, Yb and the actinides in our tests, it told rightly whether a magnet has a net moment or is an antiferromagnet in 29 of 41, and gave moments to 30 of 43 that have no magnetic order. Its competing phases and elements may have used any of our builds. Put on one zero, their energies agreed within 0.13 meV per atom in nine of ten, but about one magnetic run in fifty ended in another state."}, "notes": ["The moments are spins alone, and a site's is that within a sphere whose radius is about 0.4 of its atom's shortest bond.", "A label such as Se1 counts that element's sites, in the structure's order.", "r²SCAN leaves the 4f electron of trivalent Ce at the Fermi level, which can make an insulator a metal. A partly filled 4f shell has several states in r²SCAN, and a calculation can end in one that is up to 0.1 eV per atom above the lowest.", "A partly filled 5f shell has several states in r²SCAN, and a calculation can end in one that is up to 0.1 eV per atom above the lowest, with another gap and another ranking of the magnetic orders.", "The moments on uranium are the spins alone, without the orbital moment, which opposes the spin and is usually as large or larger. The real moments on uranium, and their order, may be quite different, or they may vanish.", "The fillings of the 5f orbitals in these states weren't compared, so some of the difference between them may not be a coupling of the spins.", "r²SCAN puts the filled 5f levels of uranium too high and the empty ones too low, so the real gap may be much wider than r²SCAN's.", "The moment on Ce is the spin alone, without the orbital moment, which opposes the spin and is usually larger."], "caution": "Some of these results are doubtful; see the notes after them.", "structure": {"cell": {"a": 7.251, "b": 12.567, "c": 6.987, "beta": 110.19}, "sites": [["Li", "2a", 0, 0, 0], ["Li", "4g", 0, 0.3313, 0], ["Ce", "2d", 0, 0.5, 0.5], ["U", "4h", 0, 0.1665, 0.5], ["Se", "4i", 0.2487, 0, 0.7595], ["Se", "8j", 0.2454, 0.1688, 0.2416]], "relaxed_in": "r²SCAN", "starting_structure": "a calculated one from the Alexandria database"}, "values": {"magnetic_order": "antiferromagnetic", "kind_of_order_is_decided_in_this_method": true, "net_moment_μB_per_formula_unit": 0.0, "site_moments_μB": {"Ce": [1.1, -1.1], "U": [2.61, -2.61], "Se1": [0.03, -0.03], "Se2": [0.03, -0.03]}, "list_of_orders": [{"order": "the ground state's order (spins opposed in none of the U–U pairs at 4.18 Å, all at 6.99 Å and none of the Ce–U pairs at 4.18 Å)", "energy_meV_per_magnetic_atom": -60}, {"order": "spins opposed in none of the U–U pairs at 4.18 Å, all at 6.99 Å and all of the Ce–U pairs at 4.18 Å", "energy_meV_per_magnetic_atom": -17.7}, {"order": "spins opposed in 2/3 of the U–U pairs at 4.18 Å, 1/4 at 6.99 Å and 1/3 of the Ce–U pairs at 4.18 Å", "energy_meV_per_magnetic_atom": -8.8}, {"order": "parallel spins", "energy_meV_per_magnetic_atom": 0}, {"order": "spins opposed in all of the U–U pairs at 4.18 Å, half at 6.99 Å and half of the Ce–U pairs at 4.18 Å", "energy_meV_per_magnetic_atom": 21}, {"order": "Ce opposed to U (spins opposed in none of the U–U pairs at 4.18 Å, none at 6.99 Å and all of the Ce–U pairs at 4.18 Å)", "energy_meV_per_magnetic_atom": 34}]}, "ground_state": {"method": "r²SCAN", "program": "dft", "energy_above_hull_meV_per_atom": 16}, "notes_on_the_results": {"notes": ["By their coarse meshes of k-points, the list's energies can be several meV off.", "U spins are parallel out to 4.19 Å, and opposed in all of the U–U pairs at 6.99 Å and in none at 7.25 Å. Ce spins are opposed in all of the Ce–Ce pairs at 6.99 Å and in none at 7.25 Å. The spins form alternating (001) layers, 6.6 Å apart.", "This is the lowest state found from 17 collinear starts. The list's distances and energies, per Ce or U atom, are from rougher runs with fewer k-points, on the structure relaxed from parallel spins. With the two compared states relaxed and with the full k-points, this state lies 21 meV per Ce or U atom below parallel spins. The list leaves out further states, from −35 up. In the list, the state at 0 is a metal.", "The list's differences are far larger than the final runs', so its states probably have other fillings of the orbitals, and those differences aren't couplings of the spins.", "Its bands and formation energy have no values with spin–orbit coupling, since the further runs for that didn't find the crystal's gap again, even without the coupling.", "The sizes of their spin moments in μB with the coupling, and in brackets without it, are: Ce 1.07 (1.07), U 2.47 (2.61)."]}}